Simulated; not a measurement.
{"formula": "SrTaO2N", "space_group": "I4/mcm", "property": "orbital make-up of the electronic states", "method": {"name": "r²SCAN, with Löwdin's projections of the states", "program": "our DFT code", "known_error": "In our tests on 61 crystals, our DFT code and VASP agreed within 0.05 eV on a centre and 1 point on a share nine times in ten, but another choice of orbitals often changes a share by 10 to 60% of itself, and typically moves a centre by 0.1 eV, or by 0.3 for an early metal's d and 0.7 for a metal's p."}, "notes": ["Our DFT code projects the states on free atoms' orbitals, made orthogonal by Löwdin's method, and our own script averages over energy, so counts and shares are approximate.", "A shell's centre is the mean energy of the middle 80% of its filled states, over all its element's atoms, and its marks are the means around their 10% and 90% points. Its count includes its share of the bonds, so a formally empty shell has one too.", "What a shell has below the lowest energy that is counted, as in the 2s bands of N, O and F, is left out, so its count can be short.", "Energies are from the valence-band top, and states are counted down to −12 eV. A shell may have gaps between its marks, so its centre is a mean and needn't be a level. Weight in a distant band can pull a mark far out, and the centre too.", "The shares of the highest filled and the lowest empty state are means over any states that are degenerate with them. Those within 0.3 eV can differ, since a flatter band nearby can outweigh that state.", "The rest of the states lies in shells that aren't named, such as most elements' outer s, or in no orbital, as between the atoms. Most metals' empty p shells aren't projected on, so their neighbours' counts and shares take in part of that weight.", "The empty d shell of Sr is projected on for the shares, and not for the counts.", "The d shell of Sr is wide enough to take in part of the neighbours' states, so its weight in the filled states can be too high.", "These states are calculated without spin–orbit coupling, which would split Ta 5d.", "The remaining notes are on the crystal's structure and ground state.", "A real form can lie above another if it is made at high pressure or temperature. DFT can also misrank two forms, as r²SCAN puts rutile above anatase, and hcp Co above bcc.", "The gap in r²SCAN is typically 20 to 30% too narrow, by our tests."], "caution": "The crystal's structure or ground state is in some doubt; see the notes after the results.", "values": {"filled_shells": {"Ta 5d": {"electrons_per_atom": 2.5, "centre_eV": -4.54, "lower_mark_eV": -6.6, "upper_mark_eV": -1.6}, "O 2p": {"electrons_per_atom": 5.0, "centre_eV": -4.39, "lower_mark_eV": -6.4, "upper_mark_eV": -2.3}, "N 2p": {"electrons_per_atom": 4.4, "centre_eV": -1.82, "lower_mark_eV": -4.7, "upper_mark_eV": -0.7}}, "shares_within_0.3_eV_of_the_valence_band_top_percent": {"N 2p": 82, "O 2p": 11, "Ta 5d": 3, "Sr 4d": 1, "the rest": 4}, "shares_within_0.3_eV_of_the_conduction_band_bottom_percent": {"Ta 5d": 91, "Sr 4d": 3, "O 2p": 3, "N 2p": 2, "the rest": 1}, "shares_of_the_highest_filled_state_percent": {"N 2p": 85, "O 2p": 12, "the rest": 4}, "shares_of_the_lowest_empty_state_percent": {"Ta 5d": 94, "Sr 4d": 5}}, "structure": {"cell": {"a": 5.621, "c": 8.191}, "sites": [["Sr", "4b", 0, 0.5, 0.25], ["Ta", "4c", 0, 0, 0], ["O", "8h", 0.2026, 0.7026, 0], ["N", "4a", 0, 0, 0.25]], "relaxed_in": "r²SCAN", "starting_structure": "a calculated one from the Materials Project"}, "ground_state": {"method": "r²SCAN", "program": "our DFT code", "energy_above_hull_meV_per_atom": 48, "magnetic_order": "none"}, "notes_on_the_results": {"notes": ["The remaining notes are on the crystal's structure and ground state.", "The crystal lies 48 meV per atom above another structure of this formula, one from the Materials Project in space group Pmc2_1."]}, "run_times": {"this_property": ["Our DFT code, r²SCAN single point with density of states, 2 runs (10 atoms, 6×6×6 k-mesh, 14×14×14 k-mesh for the density of states): 9 to 11 s each on 16 vCPUs (AMD EPYC).", "Of these, the runs added for the analysis of the shells (methods run: r²SCAN) used 2.9 vCPU-minutes.", "Of these, the runs added for the analysis of the band edges (methods run: r²SCAN) used 2.4 vCPU-minutes.", "A calculation may also rest on runs that weren't added for it."]}}